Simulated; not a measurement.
{"formula": "PbHF3", "space_group": "P2_1/m", "property": "refractive index and optical absorption", "method": {"name": "r²SCAN by independent particles, moved to HSE06's gap, without excitons, local fields, phonons or spin–orbit coupling", "program": "dft", "known_error": "In our tests on 54 crystals with direct gaps over 1.2 eV, it missed the refractive index measured below the gap by 3% on average, while Abbe numbers were about a quarter too high, and absorption near the edge was often only half the measured."}, "notes": ["If p, d or f levels of Pb form a band edge, spin–orbit coupling mixes them, which can brighten a weak or forbidden transition, though not one that parity forbids, and can shrink the spread between polarisations.", "The onsets share the error of HSE06's gap. In our tests on ten halides of Tl or Pb, HSE06 without spin–orbit coupling missed the measured gap by 0.3 eV on average, either way.", "In our tests on five halides of Tl or Pb, HSE06's gap with the coupling was 0.4 to 1.0 eV narrower than the measured one.", "Coordinates of k are in the reciprocal axes of the conventional cell.", "The remaining notes are on the crystal's structure and ground state.", "Without spin–orbit coupling, the gap in r²SCAN of a halide of Tl or Pb is typically about 10% too narrow.", "With spin–orbit coupling a gap in r²SCAN is usually too narrow, so it needn't be nearer the real one than the gap without."], "caution": "Some of these results are doubtful; see the notes after them.", "values": {"refractive_index_at_long_wavelengths": 1.73, "electronic_permittivity": 3.01, "refractive_index_at_589_nm": 1.76, "refractive_index_at_589_nm_by_polarisation": {"at 25° from c": 1.73, "along b": 1.75, "at 12° from a": 1.79}, "birefringence_at_long_wavelengths": 0.057, "birefringence_at_589_nm": 0.059, "abbe_number": 43, "onset_of_direct_absorption_at_1_per_μm_eV": 6.24, "onset_above_band_gap_eV": 0.39, "onset_of_direct_absorption_at_10_per_μm_eV": 6.59, "direct_absorption_at_589_nm_per_μm": 0, "efficiency_of_an_ideal_solar_cell_0.5_μm_thick_by_direct_absorption_percent": 0.0}, "structure": {"cell": {"a": 4.946, "b": 4.041, "c": 6.444, "beta": 103.66}, "sites": [["Pb", "2e", 0.18, 0.25, 0.2977], ["H", "2e", 0.3576, 0.25, 0.8572], ["F", "2e", 0.1127, 0.25, 0.8784], ["F", "2e", 0.563, 0.25, 0.8425], ["F", "2e", 0.7581, 0.25, 0.449]], "relaxed_in": "r²SCAN", "starting_structure": "a calculated one from the Open Quantum Materials Database"}, "ground_state": {"method": "r²SCAN", "program": "dft", "energy_above_hull_meV_per_atom": 0, "magnetic_order": "none"}, "notes_on_the_results": {"notes": ["Every transition is moved up by 0.89 eV, which makes the least direct gap 6.22 eV, as in HSE06. The band gap in HSE06 is 5.85 eV, and without phonons nothing is absorbed between the two.", "The transition across r²SCAN's least direct gap, at a point near k = (0.47, 0, −0.25), is weak: its Kane energy 2|p|²/m is 0.65 eV, as a mean over polarisations. The first transition at that point whose mean Kane energy is 1 eV or more lies 0.43 eV higher.", "Some polarisation reaches 1 per μm at 6.22 eV, and at 6.53 eV all of them do, a spread of 0.31 eV. The first polarisation lies nearly perpendicular to the ab plane and the last along b, 90° apart.", "Up to 13 eV, the mean ε₂, smoothed by 0.1 eV, has peaks of 3.9 at 7.0 eV and 5.4 at 9.0 eV.", "Spin–orbit coupling, which is left out, narrows the least direct gap by 0.45 eV, and may move the onsets by as much."]}, "run_times": {"this_property": ["HSE06 single point with band energies (10 atoms, 50 k-points, bands at 7 k-points): 6 s on 16 vCPUs (AMD EPYC).", "r²SCAN single point with independent-particle optics (10 atoms, 120 k-points, 60-point k-mesh for the optics, 65 bands, k·p interpolation between the k-points): 42 s on 4 vCPUs (Intel Xeon).", "r²SCAN single point with independent-particle optics (10 atoms, 120 k-points, 1 k-point for the optics, 19 empty bands): 14 s on 4 vCPUs (Intel Xeon).", "Together these used 5.3 vCPU-minutes."]}}